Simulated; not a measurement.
{"formula": "NbRhTe4", "space_group": "Pmn2_1", "property": "relaxed structure and formation energy", "method": {"name": "r²SCAN+rVV10", "program": "dft", "known_error": "On layered crystals in our tests, it missed measured formation enthalpies by 0.08 eV per atom and volumes by 1.9% on average. Its competing phases and elements may have used any of our builds. Put on one zero, their energies agreed within 0.13 meV per atom in nine of ten, but about one magnetic run in fifty ended in another state."}, "notes": ["A learned potential took the relaxation's first steps, and DFT finished it. No distortion of lower symmetry was looked for, except any that an order of spins or orbitals brings, so the crystal may be unstable against one.", "The values with spin–orbit coupling rest on a further run, with no atom moved. All the others leave it out.", "The hull is built from a list of measured and predicted phases of these elements, in the same method. Most of those were relaxed by a learned potential and then loosely by DFT, which in a few left the potential's cell as it was.", "In our tests the cohesive energies of 22 transition metals missed by 0.4 eV per atom on average, and a compound carries its elements' errors in proportion.", "The states at the Fermi level are averaged over about 0.1 eV.", "A label such as Rh1 counts that element's sites, in the structure's order.", "The formation energy is relative to fcc Rh, bcc Nb and trigonal Te.", "Our list of phases has no other structure of this formula, so none was compared."], "structure": {"cell": {"a": 3.77, "b": 12.719, "c": 13.228}, "sites": [["Rh", "2a", 0, 0.034, 0], ["Rh", "2a", 0, 0.2513, 0.4927], ["Nb", "2a", 0, 0.5541, 1.004], ["Nb", "2a", 0, 0.7688, 0.4921], ["Te", "2a", 0, 0.0654, 0.3979], ["Te", "2a", 0, 0.1744, 0.849], ["Te", "2a", 0, 0.3515, 0.1077], ["Te", "2a", 0, 0.3896, 0.6468], ["Te", "2a", 0, 0.5665, 0.3913], ["Te", "2a", 0, 0.6933, 0.8551], ["Te", "2a", 0, 0.8481, 0.0941], ["Te", "2a", 0, 0.9116, 0.6378]], "relaxed_in": "r²SCAN+rVV10", "before_relaxation": {"source": "a guess, made by putting other elements into another crystal's structure, and relaxing or resizing it with learned potentials", "space_group": "Pmn2_1", "cell": {"a": 3.813, "b": 12.716, "c": 13.807}, "sites": [["Rh", "2a", 0, 0.0317, 0], ["Rh", "2a", 0, 0.2537, 0.486], ["Nb", "2a", 0, 0.5516, 0.9977], ["Nb", "2a", 0, 0.7725, 0.4931], ["Te", "2a", 0, 0.0646, 0.4004], ["Te", "2a", 0, 0.1757, 0.8556], ["Te", "2a", 0, 0.3487, 0.101], ["Te", "2a", 0, 0.3943, 0.6342], ["Te", "2a", 0, 0.5694, 0.3914], ["Te", "2a", 0, 0.6925, 0.8546], ["Te", "2a", 0, 0.8429, 0.0852], ["Te", "2a", 0, 0.9171, 0.6326]]}}, "values": {"formation_energy_eV_per_atom": -0.521, "energy_above_hull_meV_per_atom": 0, "cohesive_energy_eV_per_atom": 4.29, "band_gap_eV": 0.0, "states_at_fermi_level_per_eV_per_atom": 0.14, "unenhanced_sommerfeld_coefficient_mJ_per_K2_per_mol_of_atoms": 0.33, "density_g_per_cm3": 7.4, "volume_Å3_per_atom": 26.43, "magnetic_order": "none", "formation_energy_with_spin_orbit_eV_per_atom": -0.517, "band_gap_with_spin_orbit_eV": 0.0, "states_at_fermi_level_with_spin_orbit_per_eV_per_atom": 0.15, "dimensions_of_bonding": 2, "is_polar": true, "nearest_neighbours_Å": {"Rh–Te": 2.64, "Nb–Te": 2.65}, "neighbours": {"Rh1 and Rh2": "6 Te at 2.64 to 2.71 Å and 2 Nb at 3.11 to 3.14 Å [RhTe₆ octahedron, angles 79 to 110°]", "Nb1 and Nb2": "6 Te at 2.65 to 2.92 Å and 2 Rh at 3.11 to 3.14 Å [NbTe₆ octahedron, uneven bonds, angles 77 to 110°]", "Te1 and Te7": "3 Rh at 2.64 to 2.68 Å", "Te2 and Te4": "1 Rh at 2.68 to 2.69 Å and 2 Nb at 2.76 to 2.77 Å", "Te3 and Te5": "3 Nb at 2.85 to 2.92 Å", "Te6 and Te8": "1 Nb at 2.65 Å and 2 Rh at 2.71 Å"}, "shortest_distances_of_other_pairs_Å": {"Rh–Rh": 3.77, "Nb–Nb": 3.77}, "lowest_mixture_of_other_formulas": [{"formula": "NbTe2", "space_group": "C2/m", "share_of_atoms": 0.5, "formation_energy_eV_per_atom": -0.547, "structure_is_from": "the Materials Project"}, {"formula": "RhTe2", "space_group": "C2/m", "share_of_atoms": 0.5, "formation_energy_eV_per_atom": -0.479, "structure_is_by_analogy": true}], "energy_above_that_mixture_meV_per_atom": -8}, "notes_on_the_results": {"notes": ["Through its 6 Te, each Rh shares edges with 4 Rh and 2 Nb. Through its 6 Te, each Nb shares edges with 2 Rh and 4 Nb.", "The strongest bonds, judged by their lengths, form layers, and the shortest contact between those is Te–Te at 3.78 Å.", "The RhTe₂ in the mixture lies 24 meV per atom below a measured form, which is in space group Pa-3 (COD 4124648).", "No lower state came from starting with parallel or opposed spins. The first, coarse run had moments, which died in the relaxation.", "It has no gap, as the valence and conduction bands overlap, by at least 0.31 eV.", "With spin–orbit coupling it has no gap, as the valence and conduction bands overlap by at least 0.26 eV. Without it there is none, as they overlap by at least 0.31 eV. The two overlaps come from different k-points, so a change in them needn't all be the coupling's."]}, "run_times": {"relaxation_and_ground_state": ["The learned potential PET-MAD, first guess at the structure, which DFT may not use (24 atoms): 13 s on 4 vCPUs (AMD EPYC).", "r²SCAN+rVV10 single point, 10 runs: from 18 s (24 atoms, 48 k-points, light settings) to 1.9 min (48 atoms, 24 k-points, spin-polarised, light settings) on 16 vCPUs (Intel Xeon), summing to 9.5 min.", "r²SCAN+rVV10 relaxation, 3 runs (24 atoms): from 87 s to 2.8 min (both of those: 56 k-points, spin-polarised, 8 steps) on 16 vCPUs, summing to 6.0 min.", "r²SCAN+rVV10 single point with band energies, 3 runs (24 atoms, 99 k-points): from 59 s (bands at 30 k-points) to 2.5 min (bands at 94 k-points) on 16 vCPUs (Intel Xeon), summing to 4.5 min.", "r²SCAN+rVV10 single point with density of states (24 atoms, 32 k-points, 256-point k-mesh for the density of states): 53 s on 16 vCPUs (Intel Xeon).", "r²SCAN+rVV10+SOC single point with density of states (24 atoms, 32 k-points, 256-point k-mesh for the density of states): 3.6 min on 16 vCPUs (Intel Xeon).", "r²SCAN+rVV10+SOC single point with band energies (24 atoms, 32 k-points, bands at 14 k-points): 2.0 min on 16 vCPUs (Intel Xeon).", "Together these used 7.0 vCPU-hours."]}}